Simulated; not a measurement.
{"formula": "Y2Ni5B4", "space_group": "C2/m", "property": "Bader charges", "method": {"name": "r²SCAN, with Bader's analysis of the density", "program": "our DFT code", "known_error": "In our tests on over 100 crystals, our DFT code's and VASP's mean charges of an element differed by 0.01 e in the median, and by about 0.3 e at most, in perchlorates, where our DFT code's match a calculation with all the electrons."}, "notes": ["Sites are numbered by element in the order of the structure's list, and are given only where an element's atoms differ by 0.05 e or more.", "A Bader charge is not an oxidation state: in a salt it's usually smaller, and in an alloy it also counts how the atoms share the space.", "Our own script averages the atoms' charges, and gives any maximum of the density on a bond between two like atoms of a non-metal or metalloid to those atoms.", "Electrons between the atoms, as in an electride, count as an atom's unless the density has a maximum there."], "values": {"mean_charges_e": {"Y": 1.76, "Ni": -0.29, "B": -0.52}, "charges_of_unlike_sites_e": {"Ni1": -0.41, "Ni2": -0.25, "B1": -0.42, "B2": -0.62}, "mean_basin_volumes_Å3": {"Y": 14.4, "Ni": 13.0, "B": 8.9}}, "structure": {"cell": {"a": 9.732, "b": 4.973, "c": 6.686, "beta": 126.79}, "sites": [["Y", "4i", 0.2758, 0, 0.848], ["Ni", "2a", 0, 0, 0], ["Ni", "8j", 0.0723, 0.2524, 0.3692], ["B", "4i", 0.222, 0, 0.3432], ["B", "4i", 0.3975, 0, 0.3508]], "relaxed_in": "r²SCAN", "starting_structure": "a calculated one, made by putting other elements into a structure from the Materials Project or the Crystallography Open Database and relaxing it with the learned potential PET-OMat"}, "ground_state": {"method": "r²SCAN", "program": "our DFT code", "energy_above_hull_meV_per_atom": 28, "magnetic_order": "none"}, "run_times": {"this_property": ["Our DFT code, r²SCAN single point with Bader charges (11 atoms, 700 k-points): 21 s on 16 vCPUs (AMD EPYC)."]}}